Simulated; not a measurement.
{"formula": "CaLaNiFeO6", "space_group": "Pc", "property": "lattice thermal conductivity", "of": {"temperature_K": 600}, "method": {"name": "the phonons' Boltzmann equation with three-phonon, four-phonon and isotope scattering but none by electrons or spins, and wave-like tunnelling between branches, on forces from r²SCAN+U", "program": "The DFT code, phono3py 4.13 and FourPhonon 1.3, with our own scripts for the force constants", "known_error": "In our test of r²SCAN near 300 K on 7 crystals with such strongly damped phonons, it was typically a factor of 1.4 from the measured value, and mostly too low. None of those was a metal or a magnet, or held hydrogen."}, "notes": ["The crystal is taken as perfectly ordered, and any mixing of its elements on one kind of site, as in a solid solution, would usually lower the conductivity, and greatly if their masses differ widely.", "The conductivity is a mean over directions, for the perfect lattice as it is at 0 K, whether or not that survives to this temperature.", "The force constants were fitted to the forces in 142 randomly displaced supercells, without the long-range forces of Born charges, which need a gap.", "The forces are those of the ferromagnetic state that was calculated, at 0 K. Heat that the spins carry is left out, and so is their scattering of phonons. That scattering would lower the lattice's part, above all where the spins are disordered.", "The strongest bonds set the cubic forces' share, which says little of a loosely held atom.", "The carriers' medians are weighted by the heat that each mode carries, and that of the free path needn't be the product of the other two. These medians follow whichever modes still carry the heat, so more scattering can raise them.", "Branches are counted from the lowest at each wavevector.", "The phonons' mesh has 405 wavevectors, and a listed mode's share of the heat is that of all its equivalent wavevectors together. The modes nearest Γ also stand for the longer waves that the mesh misses, so their shares, and those of the lowest frequencies, depend on the mesh.", "Tunnelling between branches is in the conductivity, and is left out of the shares of the heat and of the medians.", "The heat capacity and the diffusivity too are the vibrations' alone.", "The supercells' electrons are smeared by 0.2 eV, which weakens any anomaly that comes from the Fermi surface.", "Wavevectors q are in the reciprocal axes of the conventional cell.", "The remaining notes are on the crystal's structure and ground state.", "r²SCAN+U can choose the wrong magnetic order, or give one to a crystal that really has none."], "caution": "Some of these results are doubtful; see the notes after them.", "values": {"conductivity_W_per_m_K": 2.1, "conductivity_by_axis_W_per_m_K": {"a": 2.2, "b": 2.0, "c": 2.1}, "principal_conductivities_W_per_m_K": [2.0, 2.0, 2.2], "isotopically_pure_conductivity_W_per_m_K": 2.1, "conductivity_in_100_nm_grains_W_per_m_K": 1.8, "conductivity_by_axis_within_one_100_nm_grain_W_per_m_K": {"a": 2.0, "b": 1.8, "c": 1.9}, "frequency_below_which_heat_is_carried_in_100_nm_grains_cm-1": {"50%": 68, "90%": 429}, "percent_of_heat_by_the_lowest_three_branches_in_100_nm_grains": 66, "lattice_thermal_diffusivity_mm2_per_s": 0.59, "isochoric_heat_capacity_MJ_per_m3_K": 3.53, "heat_carriers": {"median_free_path_nm": 11, "median_speed_km_per_s": 3.3, "median_lifetime_ps": 3.2, "percent_of_heat_capacity_that_carries_half_the_heat": 0.33}, "frequency_below_which_heat_is_carried_cm-1": {"50%": 57, "90%": 384}, "percent_of_heat_by_frequency_cm-1": {"0 to 50": 32, "50 to 100": 42, "100 to 150": 2, "150 to 200": 3, "200 to 250": 5, "250 to 300": 3, "300 to 350": 2, "350 to 400": 2, "400 to 450": 3, "450 to 500": 4, "over 500": 3}, "percent_of_heat_by_branch": {"1": 24, "2": 26, "3": 22, "4": 1, "5": 2, "6": 1, "7 to 60": 24}, "modes_that_carry_the_most_heat": [{"branch": 3, "at": "q = (1/9, 0, −1/5)", "equivalent_wavevectors": 2, "frequency_cm-1": 54, "speed_km_per_s": 6.5, "lifetime_ps": 8.7, "percent_of_heat": 5.0}, {"branch": 3, "at": "q = (1/9, 0, 0)", "equivalent_wavevectors": 2, "frequency_cm-1": 57, "speed_km_per_s": 6.4, "lifetime_ps": 6.6, "percent_of_heat": 3.9}, {"branch": 2, "at": "q = (0, 1/9, 0)", "equivalent_wavevectors": 2, "frequency_cm-1": 25, "speed_km_per_s": 3.6, "lifetime_ps": 21, "percent_of_heat": 3.5}, {"branch": 3, "at": "q = (0, 1/9, 0)", "equivalent_wavevectors": 2, "frequency_cm-1": 44, "speed_km_per_s": 6.0, "lifetime_ps": 7.1, "percent_of_heat": 3.1}, {"branch": 1, "at": "q = (0, 0, 1/5)", "equivalent_wavevectors": 2, "frequency_cm-1": 32, "speed_km_per_s": 3.6, "lifetime_ps": 15, "percent_of_heat": 2.9}, {"branch": 3, "at": "q = (1/9, 1/9, −1/5)", "equivalent_wavevectors": 4, "frequency_cm-1": 68, "speed_km_per_s": 5.6, "lifetime_ps": 3.7, "percent_of_heat": 2.7}, {"branch": 1, "at": "q = (1/9, 1/9, −1/5)", "equivalent_wavevectors": 4, "frequency_cm-1": 35, "speed_km_per_s": 3.4, "lifetime_ps": 9.4, "percent_of_heat": 2.4}, {"branch": 2, "at": "q = (0, 0, 1/5)", "equivalent_wavevectors": 2, "frequency_cm-1": 33, "speed_km_per_s": 3.6, "lifetime_ps": 12, "percent_of_heat": 2.4}], "heat_capacity_weighted_anharmonic_linewidth_percent_of_frequency": 6.7, "cubic_forces_at_classical_thermal_displacements_percent_of_harmonic": 24, "four_phonon_percent_of_heat_carrying_phonons_scattering": 13, "tunnelling_percent_of_conductivity": 40}, "structure": {"cell": {"a": 5.405, "b": 5.4, "c": 9.333, "beta": 125.29}, "sites": [["Ca", "2a", 0, 0.2135, 0], ["La", "2a", 0.4894, 0.2725, 0.5005], ["Ni", "2a", 0.7422, 0.2516, 0.2498], ["Fe", "2a", 0.2431, 0.2501, 0.7508], ["O", "2a", 0.0037, 0.4606, 0.7875], ["O", "2a", 0.0567, 0.0215, 0.2815], ["O", "2a", 0.4146, 0.4732, 0.2128], ["O", "2a", 0.4817, 0.0312, 0.7196], ["O", "2a", 0.5572, 0.2576, 0.9939], ["O", "2a", 0.9408, 0.2375, 0.5064]], "relaxed_in": "r²SCAN+U (U = 2.4 eV on Ni and 2.5 eV on Fe)", "starting_structure": "a calculated one from the Materials Project"}, "ground_state": {"method": "r²SCAN+U", "program": "dft", "energy_above_hull_meV_per_atom": 0, "magnetic_order": "ferromagnetic"}, "notes_on_the_results": {"notes": ["The direction of the lowest principal value lies along b.", "In r²SCAN+U the crystal has no gap, or one of under 0.1 eV. Heat that electrons carry, which is most of a good metal's, is left out, and so is their scattering of phonons. In our test, InAs, InSb and black phosphorus, whose calculated gaps are under 0.1 eV, came within 13% of their measured conductivities. Cu, TiC and θ-TaN came within 15% of the lattice's part in published calculations that have that scattering, but W was 4 times as high. Al was about 2 to 3.5 times as high as published even without it. TiN, HfN, TaC and NbC, which were checked for their high values, were 4 to 9 times as high as published lattice parts.", "The conductivity would be 10% higher without four-phonon scattering, and unchanged in the relaxation-time approximation.", "Our own correction for the longest sound waves, which phono3py's mesh samples poorly, gives 11% of the conductivity.", "The grains' walls are taken to scatter every phonon. The conductivity in grains includes 0.82 W/(m K) of tunnelling, which was calculated again with the walls' scattering added to the modes' widths. The values by axis within one grain include tunnelling.", "Tunnelling isn't calculated again for the mean values without four-phonon scattering and with one isotope of each element, but is held at 0.82 W/(m K).", "By the fitted force constants, the lowest optical mode at Γ is 92 cm⁻¹, moving the atoms mostly along b, with 74% of its kinetic energy on La and 17% on O; and the lowest mode of the waves that double the cell, at q = (0, 0, 1/2), is 72 cm⁻¹, with 51% of its kinetic energy on La and 22% on O. A mode can be low because its atoms are heavy, so these shares needn't show which atom is held most loosely.", "At 600 K its phonons are strongly damped. Heat then also shifts their frequencies, which is left out, and can change the value by a third or more.", "A separate calculation of its harmonic spectrum, by frozen waves, found no imaginary mode at its own wavevectors.", "The remaining notes are on the crystal's structure and ground state.", "The crystal comes out as a metal with its U, which suits insulators: a U favours moments, and an order of charges or orbitals that would open a gap can be missed."]}, "run_times": {"this_property": ["Drawing of randomly displaced supercells: 4 s on 4 vCPUs (AMD EPYC).", "r²SCAN+U single point, 146 runs (spin-polarised): from 50 s (60 atoms, 30 k-points) to 7.5 min (100 atoms, 48 k-points) on 16 vCPUs, summing to 6.1 h.", "phono3py and FourPhonon, phonon Boltzmann transport with three-phonon scattering and randomly sampled four-phonon processes, after a fit of force constants to given forces (20 atoms, 405 three-phonon q-points): 13 min on 16 vCPUs (AMD EPYC).", "Together these used 101 vCPU-hours."]}}